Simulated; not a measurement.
{"formula": "K3SmGa3B12S12I", "space_group": "P6_322", "property": "relaxed structure and ground state", "method": {"name": "RPBE", "program": "our DFT code", "in_general": "The crystal is relaxed with density functional theory in our DFT code, a plane-wave PAW code, using RPBE, a GGA functional, with spin. DFT starts from a learned potential's guess (PET-MAD or PET-OMat) where that lies near the starting structure, and from the starting structure too where the guess goes far. A few collinear magnetic orders are tried wherever a moment survives, and the relaxation keeps the starting symmetry unless such an order lowers it. All this is at 0 K, for perfectly ordered crystals, without zero-point energy, spin–orbit coupling, a Hubbard U or long-range dispersion forces.", "caveats": ["Sm's empty 4f level may really lie below the conduction band, and narrow the gap.", "Holding 4f in the core can leave false steps in formation energy against La and Lu, which keep it in the valence. We haven't measured them in RPBE. A frozen 4f shell overstates the lanthanides' contraction. In our r²SCAN tests against measured cells, insulators' volumes were typically 2% too large with Pr or Nd and 1 to 2% too small with Dy to Tm, against 0.5% too large with Y, La or Lu.", "Spin–orbit coupling, which is left out, may narrow this gap. In our tests on 207 iodides, pooled over methods from PBE and r²SCAN to hybrids and G₀W₀, it took 0.2 eV off the gap in the median, and up to 0.5.", "Our PAW files hold the 4f electrons of Sm in the core, as those of a trivalent ion, so its 4f moments and levels are left out unless a method treats that shell by name."]}, "notes": ["Sm is calculated as trivalent, with its 4f electrons held in the core, so their moment and levels are left out. Its PAW file is pslibrary's, regenerated by Quantum ESPRESSO 7.5's atomic code with an added f projector that was set by agreement with VASP.", "Holding 4f in the core can leave false steps in formation energy against La and Lu, which keep it in the valence. We haven't measured them in RPBE. A frozen 4f shell overstates the lanthanides' contraction. In our r²SCAN tests against measured cells, insulators' volumes were typically 2% too large with Pr or Nd and 1 to 2% too small with Dy to Tm, against 0.5% too large with Y, La or Lu. Sm's empty 4f level may really lie below the conduction band, and narrow the gap."], "values": {"volume_Å3_per_atom": 22.49, "density_g_per_cm3": 2.58, "formation_energy_eV_per_atom": -0.8, "band_gap_eV": 2.49, "least_direct_gap_eV": 2.49, "magnetic_order_without_4f_moments": "none"}, "structure": {"cell": {"a": 13.227, "c": 9.5}, "sites": [["K", "6g", 0.7804, 0, 0], ["Sm", "2c", "1/3", "2/3", 0.25], ["Ga", "6g", 0.46, 0, 0], ["B", "12i", 0.206, 0.5379, 0.7843], ["B", "12i", 0.2534, 0.59, 0.6078], ["S", "12i", 0.07, 0.397, 0.822], ["S", "12i", 0.1615, 0.5109, 0.4488], ["I", "2b", 0, 0, 0.25]], "relaxed_in": "RPBE", "starting_structure": "a measured one from the Crystallography Open Database", "before_relaxation": {"space_group": "P6_322", "cell": {"a": 12.921, "c": 9.318}, "sites": [["K", "6g", 0.7851, 0, 0], ["Sm", "2c", "1/3", "2/3", 0.25], ["Ga", "6g", 0.4618, 0, 0], ["B", "12i", 0.2034, 0.5358, 0.7832], ["B", "12i", 0.2504, 0.5879, 0.6062], ["S", "12i", 0.0645, 0.393, 0.8205], ["S", "12i", 0.1592, 0.5067, 0.4459], ["I", "2b", 0, 0, 0.25]]}}, "measured": ["Measured at an unlisted temperature: a = 12.921 Å and c = 9.318 Å (Guo et al., Chemical Communications, 2009; COD 7104623). The relaxed volume is 6.8% larger. In the measured cell, the relaxed fractional coordinates put every atom within 0.07 Å of its measured place."], "notes_on_the_results": {"notes": ["Relaxed K₃SmGa₃B₁₂S₁₂I: space group P6_322, 64 atoms in the primitive cell, 22.49 Å³ per atom, 2.58 g/cm³", "Neighbours: K has 4 S (2 at 3.38 and 2 at 3.68 Å) and 2 I at 3.75 Å [2 more S at 4.11 Å]. Sm has 6 S at 2.88 Å [SmS₆ octahedron, angles 82 to 103°]. Ga has 4 S (2 at 2.28 and 2 at 2.40 Å) [GaS₄ tetrahedron, angles 103 to 118°]. B1 and B2 have 5 B at 1.78 to 1.84 Å and 1 S at 1.87 to 1.89 Å. S1 has 1 B at 1.87 Å, 1 Ga at 2.28 Å (B–S–Ga 98°) and 1 K at 3.68 Å. S2 has 1 B at 1.89 Å, 1 Ga at 2.40 Å (B–S–Ga 97°), 1 Sm at 2.88 Å and 1 K at 3.38 Å. I has 6 K at 3.75 Å.", "Formation energy: −0.800 eV per atom, from bcc K (space group Im-3m), rhombohedral Sm (space group R-3m), α-Ga (space group Cmce), α-rhombohedral B (space group R-3m), orthorhombic S₈ (space group Fddd) and solid I₂ (space group Cmce).", "Magnetism: no moments survive from a start with parallel spins. Sm's 4f moment is left out, since its 4f electrons are held in the core.", "Band gap (RPBE): 2.49 eV, direct, at Γ. Spin–orbit coupling, which is left out, may narrow this gap. In our tests on 207 iodides, pooled over methods from PBE and r²SCAN to hybrids and G₀W₀, it took 0.2 eV off the gap in the median, and up to 0.5."]}, "run_times": {"this_calculation": ["The learned potential PET-OMat, first guess at the structure, which DFT may not use (64 atoms): 14 s on 4 vCPUs (Intel Xeon).", "Our DFT code, RPBE single point, 2 runs (64 atoms): 31 s (36 k-points) and 82 s (12 k-points, spin-polarised) on 16 vCPUs.", "Our DFT code, RPBE relaxation (64 atoms, 12 k-points, 8 steps): 1.9 min on 16 vCPUs (AMD EPYC).", "Our DFT code, RPBE single point with band energies, 2 runs (64 atoms, 12 k-points): 23 s (bands at 3 k-points) and 2.9 min (bands at 28 k-points) on 16 vCPUs.", "Together these used 1.9 vCPU-hours."]}}